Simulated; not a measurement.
{"formula": "Sc2Ni2Ga3", "space_group": "C2/m", "property": "optical response and colour of a metal", "method": {"name": "r²SCAN", "program": "dft", "known_error": "In our tests on 21 metals, its reflectance near 633 nm missed the measured one by 4 percentage points in the median, but by 19 to 28 in copper, TiN and AuAl₂, and in an earlier test by 38 in VN."}, "notes": ["The spectrum is that of independent particles, without local fields or spin–orbit coupling. The free electrons' damping isn't calculated, but taken as 0.1 eV. The transitions between bands are smeared by 0.1 eV, and their lifetimes, which would smooth peaks and dips, are left out.", "A reflectance is a flat surface's at normal incidence, and the colour is that of its mirror reflection in daylight. They and ε are means over polarisations. The film is free-standing and has that mean ε, and the sunlight is AM1.5G. The sphere is far smaller than the wavelength, and a value for a range is a mean over photon energy.", "The lowest plasmon is taken as the first energy at which ε₁ rises through zero with an ε₂ under 2, or under 5 if that zero is sharp. The strongest peak of energy loss can lie far higher. Over 8 eV ε₁ often grazes zero, so the plasmon can be many eV wide, and another zero could have counted. Its energy hasn't been tested against measurement."], "structure": {"cell": {"a": 9.447, "b": 3.964, "c": 6.353, "beta": 114.19}, "sites": [["Sc", "4i", 0.3515, 0, 0.218], ["Ni", "4i", 0.366, 0, 0.7922], ["Ga", "2a", 0, 0, 0], ["Ga", "4i", 0.1265, 0, 0.4487]], "relaxed_in": "r²SCAN", "starting_structure": "a calculated one from the Alexandria database"}, "values": {"unscreened_plasma_energy_of_free_electrons_eV": 4.04, "least_unscreened_plasma_energy_over_polarisations_eV": 2.81, "polarisation_of_plasmon_and_onset": "in the direction in which the crystal conducts best", "lowest_plasmon_eV": 14.78, "interband_onset_eV": null, "reflectance_percent": {"450 nm": 46, "550 nm": 50, "633 nm": 48, "650 nm": 50}, "permittivity_at_633_nm": {"ε1": 0.07, "ε2": 16}, "interband_ε2": {"0.5 eV": 57, "0.75 eV": 42, "1 eV": 37, "1.25 eV": 31, "1.5 eV": 20, "2 eV": 16, "3 eV": 12, "5 eV": 9.5}, "colour_CIELAB": {"L*": 76, "a*": -2, "b*": 2, "C*": 3}, "sunlight_absorbed_by_an_opaque_piece_percent": 42, "daylight_through_a_10_nm_film_percent": 28, "width_of_hyperbolic_range_eV": 0.0, "absorption_of_a_small_sphere_in_water_um2_per_um3": {"400 to 700 nm": 17, "700 to 1350 nm": 6.1}, "mean_interband_ε2_from_800_to_2500_nm": 36}, "ground_state": {"method": "r²SCAN", "program": "dft", "energy_above_hull_meV_per_atom": 50, "magnetic_order": "none"}, "notes_on_the_results": {"notes": ["The free electrons' plasma energy is 4.04 eV (4.7 along b, 4.4 along a and 2.8 perpendicular to the ab plane). The plasmon is given for light polarised in the direction in which the crystal conducts best. That polarisation's ε₁ first rises through zero at 1.98 eV, but with an ε₂ of 13 that is too damped to count as a plasmon. The lowest zero that is sharp, or has little loss, is the plasmon at 14.78 eV.", "For light polarised in the direction in which the crystal conducts best, the ε₂ of the transitions between bands is already over 1 at 0.3 eV, the lowest energy that is looked at, so no onset is given. A clear window, in which it stays under 1 just above the plasmon, is looked for only where the plasmon lies under 5 eV.", "At 633 nm, by axis, ε is −1.3 + 21i at 37° from c, −0.25 + 13i along b and 1.7 + 13i at 13° from a. Depending on the polarisation, the reflectance runs from 42 to 56%, a contrast of 14 points.", "The absorption of a small sphere of it in water has no strong, clear peak between 0.5 and 5 eV, but rises to 52 μm² per μm³ by 5 eV. The sphere's plasmon needs ε₁ near −3.5 and a small ε₂.", "From 1.84 eV to 5.24 eV, ε₁ is negative for one polarisation and positive for another, and that is the widest of several such stretches. But to count as hyperbolic it has to be larger in size than ε₂ in both, and no such range is 0.05 eV wide. Within that stretch it comes nearest at 2.86 eV, where ε is −3.0 + 12i at 42° from a and 2.6 + 10i along b."]}, "run_times": {"this_property": ["r²SCAN single point with independent-particle optics (7 atoms, 525 k-points, 104 bands, k·p interpolation between the k-points): 1.7 min on 4 vCPUs (AMD EPYC)."]}}